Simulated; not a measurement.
{"formula": "Ca4Au2Bi5", "space_group": "P2/m", "property": "Bader charges", "method": {"name": "r²SCAN+rVV10, with Bader's analysis of the density", "program": "our DFT code", "known_error": "In our tests on over 100 crystals, our DFT code's and VASP's mean charges of an element differed by 0.01 e in the median, and by about 0.3 e at most, in perchlorates, where our DFT code's match a calculation with all the electrons."}, "notes": ["Sites are numbered by element in the order of the structure's list, and are given only where an element's atoms differ by 0.05 e or more.", "A Bader charge is not an oxidation state: in a salt it's usually smaller, and in an alloy it also counts how the atoms share the space.", "Our own script averages the atoms' charges, and gives any maximum of the density on a bond between two like atoms of a non-metal or metalloid to those atoms.", "Electrons between the atoms, as in an electride, count as an atom's unless the density has a maximum there.", "The values leave out spin–orbit coupling."], "values": {"mean_charges_e": {"Ca": 1.38, "Au": -1.03, "Bi": -0.69}, "charges_of_unlike_sites_e": {"Bi1": -0.36, "Bi2": -0.69, "Bi3": -0.86}, "mean_basin_volumes_Å3": {"Ca": 14.7, "Au": 28.7, "Bi": 38.1}}, "structure": {"cell": {"a": 8.356, "b": 3.585, "c": 10.242, "beta": 90.69}, "sites": [["Ca", "2m", 0.2584, 0, 0.5741], ["Ca", "2m", 0.3196, 0, 0.1263], ["Au", "2n", 0.4259, 0.5, 0.3775], ["Bi", "1b", 0, 0.5, 0], ["Bi", "2n", 0.0767, 0.5, 0.3213], ["Bi", "2n", 0.3426, 0.5, 0.8391]], "relaxed_in": "r²SCAN+rVV10", "starting_structure": "a calculated one from the Alexandria database"}, "ground_state": {"method": "r²SCAN+rVV10", "program": "our DFT code", "energy_above_hull_meV_per_atom": 100, "magnetic_order": "none"}, "run_times": {"this_property": ["Our DFT code, r²SCAN+rVV10 single point with Bader charges (11 atoms, 280 k-points): 37 s on 16 vCPUs (Intel Xeon)."]}}